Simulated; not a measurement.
{"subject": "Diffusion of one Ge adatom on Pd(111)", "series": ["Adatoms on Pd(111), in which the adatom changes", "Ge adatoms on metals' close-packed faces, in which the substrate's metal changes"], "substrate": "The cell has Pd₆₄ and one adatom, in 10.96 × 10.96 Å at 60°, and is 22.1 Å high. It was cut from the fcc crystal (a = 3.875 Å in PBEsol), with close-packed rows along x, and its lowest 32 atoms are held. The clean slab was relaxed in each semilocal method, also from one random shake, which found nothing lower by over 0.02 eV. No other reconstruction was tried, whatever the real face does.", "method": {"PBEsol": "Plane-wave PAW in the DFT code, with a cutoff of 420 eV (the middle of a smooth one), 3 × 3 k-points centred on Γ, Gaussian smearing of 0.15 eV extrapolated to zero, and a dipole correction. Sites and saddles were run without spin, unless a test of each found a lower magnetic state. Each site and saddle is converged to 0.03 eV/Å on DFT's own forces, and each saddle's DFT curvature along its path is negative or nearly zero, unless a doubt says otherwise. Forces had an SCF tolerance of 1e-6 eV an atom, which is looser than the default. Each energy had the default, and the program's search for lower electronic states. In a magnetic slab that search keeps the order of the slab's moments.", "r²SCAN+rVV10": "Converged in the same way at its own lattice constant (+0.4%), with a cutoff of 450 eV. Its points began at PBEsol's, and it had no search of its own for other sites or paths.", "RPBE": "Converged in the same way at its own lattice constant (+2.7%), with a cutoff of 420 eV. Its points began at PBEsol's, and it had no search of its own for other sites or paths.", "search": "The learned potential PET-MAD-S v1.6.0, corrected to this case's 9 PBEsol points, proposed the structures. From 6 unlike places it found 2 sites and traced 2 paths between sites, and 4 exchanges with one surface atom, of which DFT followed the lowest if it came within about 0.6 eV of the hops. Every energy here is DFT's, but which sites a saddle joins, and the stability of each point in other directions, rest on that corrected potential. An exchange that DFT didn't follow can still end far below the adatom's lowest site.", "left_out": "The energies have no zero-point or thermal part, and no spin–orbit coupling. The cell is neutral, and the surface has no defects but those named."}, "known_errors": ["Against 87 measured barriers on flat faces, mostly of metals, r²SCAN+rVV10's median error is 26% (0.08 eV), more often too high than too low, which misses our mark of 20%. Between cases that share an adatom or a substrate and differ by over 0.1 eV, it has the right order in 169 of 186 pairs, with a mean error of 47% of the mean difference. The measurements have errors too, and those of different laboratories sometimes differ severalfold. On the 67 that all three have, the median errors are 25% in r²SCAN+rVV10, 26% in PBEsol and 19% in RPBE.", "Against 26 measured adsorption energies of metal atoms, nearly all on metals, r²SCAN+rVV10's median error is 26% (0.53 eV; always guessing the measured median gives 15%), and it binds too strongly in 21. That misses our mark of 10%.", "A harder search from other starts, begun on another potential, was made for 24 random cases of this sort. It changed none of 31 barriers by over 0.03 eV, and 2 more had a value in only one of the searches. Rearranged structures are only met by chance, and it met one over 0.1 eV below the usual search's lowest in 1 of those cases. In one its lowest site was 1.6 eV (20%) higher.", "In 15 random cases on flat metals, two more layers with a finer k-mesh and more vacuum changed barriers by a mean of 0.01 eV (2% of their mean size) and at most 0.03 eV, and adsorption energies by a mean of 0.04 eV (1% or less of their mean size) and at most 0.14 eV. In 1 case the larger cell gave no barrier. In one more the two cells' lowest sites were unlike structures, 2.8 eV apart.", "In 11 random cases on flat metals, a wider cell changed barriers by a mean of 0.01 eV (3% of their mean size) and at most 0.07 eV, and adsorption energies by a mean of 0.04 eV (1% of their mean size) and at most 0.11 eV. In one more the two cells' lowest sites were unlike structures, 1.1 eV apart."], "meanings": "An adsorption energy is from the clean slab and the free atom, and is negative where the atom binds. A barrier for hopping is the highest saddle on the lowest route that was found from the adatom's lowest site to a copy of it, less that site's energy. A structure counts as rearranged, and not as a site, if an atom of the slab has left its place, or if the adatom lies over 2 Å below where it would touch the slab from above (by covalent radii).", "doubts": ["Some of these results are doubtful; see the notes after them."], "energies_eV": {"barrier for hopping, in the easiest direction": {"PBEsol": 0.217, "r²SCAN+rVV10": 0.223, "RPBE": 0.198}, "adsorption energy": {"PBEsol": -5.775, "r²SCAN+rVV10": -5.512, "RPBE": -4.716}}, "agreement_between_methods": ["The barrier for hopping spans 0.025 eV among these 3 methods, or 12% of their mean size.", "The adsorption energy spans 1.059 eV among these 3 methods, or 20% of their mean size.", "They agree on the sign of each energy that more than one of them gives."], "rates_per_second": {"about": "At 25, 100, 250 and 400 °C, for crossing one copy of that saddle from the site that its barrier counts from, by transition-state theory with no tunnelling or recrossing. Every method takes PBEsol's prefactors, which treat the adatom alone, on a held slab, as a quantum harmonic oscillator. The prefactors haven't been checked against measurements, and an error of 0.1 eV in a barrier changes a rate 49-fold at 25 °C and 5.6-fold at 400 °C.", "hopping, in the easiest direction": {"prefactor": "2.8e12, 2.8e12, 2.8e12, 2.8e12 (from vibrations of 3.7, 3.7 and 6.3 THz at the site, and 4.9 and 6.4 THz across the saddle)", "PBEsol": "6.1e8, 3.3e9, 2.3e10, 6.7e10", "r²SCAN+rVV10": "4.8e8, 2.8e9, 2.0e10, 6.0e10", "RPBE": "1.3e9, 6.0e9, 3.5e10, 9.3e10", "fastest_over_slowest": "2.6, 2.2, 1.7, 1.5"}}, "routes_in_PBEsol": {"barrier for hopping, in the easiest direction": "Routes of this height span the whole plane. On the corrected potential one of them has 2 moves, of 1.6 and 1.6 Å, and advances by (-1.4, -2.4) Å."}, "sites_and_saddles_in_PBEsol": {"lowest site": {"place": "an hcp hollow (above an atom of the second layer)", "nearest_neighbours_A": "3 Pd at 2.37", "height_over_the_clean_slab's_outermost_atom_A": 1.75, "most_displaced_atom_of_the_slab": "Pd, by 0.07 Å", "adatom's_Bader_charge_e": 0.56, "adatom's_Hirshfeld_moment_muB": 0.0, "change_in_the_work_function_eV": -0.23, "atoms_around_the_adatom_A": "Ge 0.00 0.00 0.00; Pd -1.42 0.82 -1.71; Pd 0.00 -1.64 -1.71; Pd 1.42 0.82 -1.71; Pd 0.00 3.18 -1.74; Pd -2.75 -1.59 -1.74; Pd 2.76 -1.59 -1.74; Pd 0.00 0.00 -3.97"}, "saddle of the hop": {"energy_over_the_lowest_site_eV": 0.217, "place": "a bridge", "nearest_neighbours_A": "2 Pd at 2.32, 1 Pd at 2.78", "height_over_the_clean_slab's_outermost_atom_A": 1.74, "most_displaced_atom_of_the_slab": "Pd, by 0.14 Å", "adatom's_Bader_charge_e": 0.54, "adatom's_Hirshfeld_moment_muB": 0.0, "change_in_the_work_function_eV": -0.22, "adatom's_rough_share_of_the_motion_along_the_path": 0.89, "atoms_around_the_adatom_A": "Ge 0.00 0.00 0.00; Pd 1.49 -0.03 -1.77; Pd -1.49 -0.03 -1.77; Pd 0.00 2.26 -1.61; Pd 0.00 -2.35 -1.63; Pd 2.77 2.36 -1.74; Pd -2.77 2.36 -1.74; Pd 0.00 -0.84 -3.97; Pd 2.76 -2.43 -1.75; Pd -2.76 -2.43 -1.75"}, "other site 1": {"energy_over_the_lowest_site_eV": 0.048, "place": "an fcc hollow (above no atom of the second layer)", "nearest_neighbours_A": "1 Pd at 2.37, 2 Pd at 2.38", "height_over_the_clean_slab's_outermost_atom_A": 1.79, "most_displaced_atom_of_the_slab": "Pd, by 0.07 Å", "adatom's_Bader_charge_e": 0.56, "adatom's_Hirshfeld_moment_muB": 0.0, "change_in_the_work_function_eV": -0.23, "atoms_around_the_adatom_A": "Ge 0.00 0.00 0.00; Pd 1.40 -0.81 -1.73; Pd 0.00 1.62 -1.73; Pd -1.41 -0.81 -1.73; Pd 2.76 1.59 -1.77; Pd 0.00 -3.19 -1.77; Pd -2.76 1.59 -1.77"}}, "clean_surface": {"work_function_eV": {"PBEsol": 5.4, "r²SCAN+rVV10": 5.29, "RPBE": 5.04}, "top_layer's_d_band_centre_from_the_Fermi_level_eV": {"PBEsol": {"Pd": -1.79}}, "largest_Hirshfeld_moment_of_an_atom_muB": {"PBEsol": 0.0, "r²SCAN+rVV10": 0.5, "RPBE": 0.41}}, "free_atom": {"moment_muB": {"PBEsol": 2.0, "r²SCAN+rVV10": 2.0, "RPBE": 2.0}}, "notes_on_the_results": {"doubts": ["The clean slab is magnetic in r²SCAN+rVV10 (up to 0.50 μB on an atom) and RPBE (up to 0.41 μB on an atom), but not in PBEsol. That magnetism may be an error of the functional, which its values then carry."]}, "run_times": ["r²SCAN+rVV10 relaxation of a bulk metal in the DFT code (1 atoms): 9 s on 8 vCPUs (AMD EPYC).", "r²SCAN+rVV10 relaxation of a clean slab (64 atoms): 696 s on 16 vCPUs (AMD EPYC).", "PBEsol relaxation of a bulk metal in the DFT code (1 atoms): 7 s on 8 vCPUs (AMD EPYC).", "PBEsol relaxation of a clean slab, 2 runs (64 atoms): 76 to 222 s each on 16 vCPUs (AMD EPYC).", "search for sites and paths on the learned potential PET-MAD-S v1.6.0 (65 atoms): 209 s on 8 vCPUs (AMD EPYC).", "PBEsol single points that steer the search in the DFT code (65 atoms): 16 s on one H100.", "search for sites and paths on the learned potential PET-MAD-S v1.6.0, corrected to the DFT points so far, 2 runs (65 atoms): 113 to 251 s each on 8 vCPUs (AMD EPYC, Intel Xeon).", "PBEsol points that settle a minimum, and its search for lower states, in the DFT code, 2 runs (65 atoms): 27 to 28 s each on one H100.", "PBEsol points that settle a saddle, and its search for lower states, in the DFT code (65 atoms): 36 s on one H100.", "PBEsol single point of a clean slab, with the search for lower states, in the DFT code (64 atoms): 229 s on 16 vCPUs (AMD EPYC).", "PBEsol states of a free atom in the DFT code (1 atoms): 44 s on 8 vCPUs (Intel Xeon).", "PBEsol single points for the adatom's vibrations in the DFT code, 2 runs (65 atoms): 18 to 22 s each on one H100.", "r²SCAN+rVV10 single point of a clean slab, with the search for lower states, in the DFT code (64 atoms): 250 s on 16 vCPUs (AMD EPYC).", "r²SCAN+rVV10 states of a free atom in the DFT code (1 atoms): 199 s on 8 vCPUs (Intel Xeon).", "r²SCAN+rVV10 points that settle a minimum, and its search for lower states, in the DFT code, 2 runs (65 atoms): 29 to 30 s each on one H100.", "r²SCAN+rVV10 points that settle a saddle, and its search for lower states, in the DFT code (65 atoms): 35 s on one H100.", "RPBE relaxation of a bulk metal in the DFT code (1 atoms): 12 s on 8 vCPUs (AMD EPYC).", "RPBE relaxation of a clean slab, 2 runs (64 atoms): 30 to 203 s each on 16 vCPUs (AMD EPYC).", "RPBE single point of a clean slab, with the search for lower states, in the DFT code (64 atoms): 193 s on 16 vCPUs (AMD EPYC).", "RPBE states of a free atom in the DFT code (1 atoms): 73 s on 8 vCPUs (AMD EPYC 9755).", "RPBE points that settle a minimum, and its search for lower states, in the DFT code, 2 runs (65 atoms): 27 s each on one H100.", "RPBE points that settle a saddle, and its search for lower states, in the DFT code (65 atoms): 39 s on one H100."]}